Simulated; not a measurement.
{"title": "The residual resistivity of CuAl2 (θ phase) with W on sites of Al, 6.2 for each 100 of all its sites, which is 9% of its Al sites", "composition, at.%": {"Cu": 33.3, "Al": 60.5, "W": 6.2}, "the perfect crystal": "CuAl2 (θ phase), I4/mcm (140)", "series": ["The residual resistivity of CuAl2 (θ phase) with W on sites of Al", "The residual resistivity of CuAl2 (θ phase) with defects, about 6 for each 100 of all the crystal's sites", "The residual resistivity of aluminides with W on sites of Al, about 6 for each 100 of all the crystal's sites"], "method": "The Kubo–Greenwood formula, summed by our own script on the levels and velocities of plane-wave PAW DFT in VASP 6.6.1, in r²SCAN, PBEsol and LDA, all on structures that PBEsol relaxed at 400 eV on 2×2×2 k-points. Each method has one self-consistent run on each cell, on 8 other inequivalent k-points, at 400 eV, with a Gaussian smearing of 0.1 eV and the PBE PAW datasets Al, Cu and W. The runs have no spin, and no moments were tried. A periodic cell conducts perfectly by itself, so each one's conductivity, as a mean over directions, was summed with an added scattering rate η of 0.1 to 0.5 eV (a Lorentzian's half width), and fitted to 1/(ρ + aη) + cη. The result is the cells' mean ρ, and the extrapolation is our own. The atoms are at rest, so it leaves out phonons, as well as grain boundaries, surfaces, spin–orbit coupling and localisation beyond the cell.", "structures found by": "Three supercells of different shapes each had 70 Cu and 140 Al sites. In each, 13 random Al atoms were replaced by W. Each cell was shaken and relaxed on the learned potential PET-MAD, and PBEsol then relaxed its atoms and its cell. The disorder is frozen in, and wasn't annealed. We didn't calculate whether the crystal would hold so much, or would hold it in this form, so a real film may instead have other defects, clusters or a second phase.", "our tests": "We compared about 680 of our results with about 3 defects for each 100 sites, in PBEsol, with the dilute limit by another method and program, which they needn't match exactly. In hosts with ample carriers, about 530 defects with no spin gave a median of 0.99 times that limit, with four fifths between 0.78 and 1.22 times, and all between 0.3 and 2.5. Another 70 weak scatterers, whose limit is under 5 µΩ·cm, gave 0.8 to 2.3 times, and 34 that were run with spin 0.2 to 1.9. In semimetals and other hosts with few carriers, 46 gave 0.1 to 3.3 times. That leaves out the cases that we call unresolved and ten whose guests lay in another place, and no larger amount was compared. The functionals share these errors, so their spread is no bound on them.", "lab check": "This method narrowly passed its lab check on crystals. r²SCAN (or PBEsol, for three with moments) was off by a factor of 1.32 on average, where our limit for passing is 1.35, against the measured residual resistivities of 21 crystals with 2 to 26% of vacancies or solutes. It gave 0.6 to 1.3 times the measured value, but 3.5 times for one nitride whose perfect crystal is unstable. It put in the right order all ten pairs that differ only in amount, and whose measured values differ by over 20%. None had interstitials or exchanged atoms, and none was of NiAl, TiN, Ru, Mo, Rh or Ir.", "results": {"r²SCAN": {"the residual resistivity, in µΩ·cm": 91.5, "the same from each cell alone, µΩ·cm": [85.0, 103, 86.5], "the same from η of 0.2 to 0.6 eV, µΩ·cm": 91.8, "the same for the perfect crystal, which should give zero, µΩ·cm": 0.8, "states at the Fermi level, per eV and atom": 0.34, "the perfect crystal's states there": 0.29}, "PBEsol": {"the residual resistivity, in µΩ·cm": 86.6, "the same from each cell alone, µΩ·cm": [81.6, 96.6, 81.6], "the same from η of 0.2 to 0.6 eV, µΩ·cm": 87.1, "the same for the perfect crystal, which should give zero, µΩ·cm": 0.7, "states at the Fermi level, per eV and atom": 0.37, "the perfect crystal's states there": 0.31}, "LDA": {"the residual resistivity, in µΩ·cm": 85.3, "the same from each cell alone, µΩ·cm": [80.7, 94.9, 80.4], "the same from η of 0.2 to 0.6 eV, µΩ·cm": 85.9, "the same for the perfect crystal, which should give zero, µΩ·cm": 0.7, "states at the Fermi level, per eV and atom": 0.37, "the perfect crystal's states there": 0.31}}, "the methods' range, as % of their mean": 7, "the resistivity over the number of defects for each 100 of all the sites, µΩ·cm": {"r²SCAN": 15, "PBEsol": 14, "LDA": 14}, "each element's rough share of the states at the Fermi level within the atoms' spheres, in r²SCAN, %": {"Cu": 40, "Al": 26, "W": 35}, "the relaxed cells, in PBEsol": {"density, g/cm³": 5.68, "the perfect crystal's density, g/cm³": 4.49, "swelling over the perfect crystal with as many sites, % by volume (unsure by 0.5 points or more)": -1.4, "the largest principal strain of any cell against the perfect crystal, at equal volumes, % (unsure by up to 2 points)": 1.3, "rms move of the atoms from their sites, Å": 0.15, "shortest and typical distance from an atom of the first element to the nearest of the second, Å": {"W–W": [2.41, 3.88], "W–Cu": [2.59, 2.65], "W–Al": [2.53, 2.58], "Cu–Cu": [2.31, 2.37], "Cu–Al": [2.4, 2.49], "Al–Al": [2.57, 2.7]}}, "the first cell": {"vectors, Å": [[-12.056, -5.992, 4.753], [-5.992, 11.919, -4.746], [-3.036, -8.988, -11.937]], "atoms, Å": [["Al", -17.24, -2.16, -9.52], ["Al", -15.88, -5.05, -9.48], ["Al", -17.02, -3.99, -7.15], ["Al", -14.14, 0.82, -11.87], ["Al", -13.05, -2.23, -11.9], ["Al", -14.05, -1.04, -9.56], ["Al", -5.15, -8.11, -9.55], ["Al", -10.06, -0.96, -11.97], ["Al", -11.06, 1.86, -12.08], ["Al", -13.89, -4.76, -7.12], ["Al", -13.08, -10.0, -4.76], ["Al", -13.04, -8.02, -7.16], ["Al", -14.14, -6.99, -4.81], ["Al", -11.03, -2.04, -9.57], ["Al", -10.08, -7.03, -7.15], ["Al", -10.08, -5.02, -9.64], ["Al", -11.18, -3.96, -7.24], ["Al", -8.15, 0.88, -11.97], ["Al", -6.92, -3.84, -9.55], ["Al", -6.85, -2.05, -11.93], ["Al", -8.08, -0.9, -9.57], ["Al", -8.19, -5.05, -7.19], ["Al", -13.04, 2.0, -9.47], ["Al", -7.01, -8.1, -7.16], ["Al", -8.11, -7.02, -4.75], ["Al", -4.93, -1.94, -9.73], ["Al", -4.09, -6.95, -7.16], ["Al", -4.02, -5.04, -9.53], ["Al", -5.19, -3.87, -7.18], ["Al", -11.19, -8.1, -4.81], ["Al", -16.02, -0.91, -7.12], ["Al", -16.07, 0.81, -9.53], ["Al", -17.23, 1.96, -7.14], ["Al", -13.99, 1.02, -7.12], ["Al", -13.04, -2.15, -7.21], ["Al", -14.04, -0.99, -4.62], ["Al", -11.15, 3.89, -9.44], ["Al", -9.87, -0.83, -7.22], ["Al", -10.08, 0.97, -9.46], ["Al", -2.14, -5.06, -7.11], ["Al", -7.07, 1.97, -9.52], ["Al", -7.01, 3.83, -11.89], ["Al", -8.13, 4.97, -9.48], ["Al", -10.68, -1.7, -4.76], ["Al", -9.99, -6.99, -2.42], ["Al", -10.08, -5.08, -4.81], ["Al", -11.24, -3.99, -2.33], ["Al", -7.92, 0.98, -6.98], ["Al", -7.12, -3.84, -4.77], ["Al", -7.07, -1.93, -7.07], ["Al", -17.17, -2.14, -4.75], ["Al", -3.89, -0.89, -7.23], ["Al", -15.97, -5.09, -4.87], ["Al", -5.08, 2.03, -7.16], ["Al", -5.15, -2.03, -4.75], ["Al", -10.2, 4.85, -7.05], ["Al", -4.03, -5.04, -4.77], ["Al", -5.12, -3.92, -2.42], ["Al", -13.93, -4.88, -2.48], ["Al", -19.08, 1.93, -4.74], ["Al", -13.12, -8.05, -2.41], ["Al", -2.07, -0.87, -4.77], ["Al", -17.15, 3.81, -4.74], ["Al", -16.07, -0.97, -2.41], ["Al", -16.0, 0.85, -4.67], ["Al", -17.06, 1.94, -2.34], ["Al", -8.07, -5.04, -2.39], ["Al", -13.11, 1.88, -4.7], ["Al", -14.02, 4.81, -4.83], ["Al", -13.04, -2.08, -2.37], ["Al", -13.89, -0.97, -0.09], ["Al", -9.68, -0.93, -2.35], ["Al", -9.98, 0.98, -4.8], ["Al", -11.09, 2.04, -2.42], ["Al", -8.18, 6.77, -7.12], ["Al", -6.98, 3.87, -7.09], ["Al", -8.01, 4.9, -4.7], ["Al", -11.08, -2.12, -0.04], ["Al", -16.08, 4.96, -2.39], ["Al", -10.07, -5.06, -0.02], ["Al", -11.18, -4.02, 2.3], ["Al", -7.76, 1.0, -2.46], ["Al", -7.04, -3.91, -0.05], ["Al", -7.91, -1.03, -0.11], ["Al", -5.0, 4.03, -4.78], ["Al", -3.92, -1.01, -2.35], ["Al", -3.89, 1.1, -4.78], ["Al", -5.07, 2.06, -2.35], ["Al", -2.03, 1.03, -2.45], ["Al", -7.02, 8.0, -4.73], ["Al", -1.0, -2.07, -2.37], ["Al", -2.03, -1.13, 0.12], ["Al", -14.17, 6.85, -2.4], ["Al", -12.96, 1.96, -0.12], ["Al", -13.03, 3.81, -2.46], ["Al", -17.15, -3.99, -11.94], ["Al", -5.09, -2.11, -0.06], ["Al", -10.15, 4.87, -2.44], ["Al", -10.05, 6.72, -4.75], ["Al", -11.17, 7.9, -2.35], ["Al", -14.08, -5.04, -11.85], ["Al", -12.93, -9.95, -9.57], ["Al", -9.76, 0.89, -0.01], ["Al", -14.06, -6.93, -9.51], ["Al", -8.12, 6.8, -2.35], ["Al", -6.99, 3.82, -2.35], ["Al", -11.08, -4.06, -11.92], ["Al", -17.14, 3.85, 0.06], ["Al", -3.83, 5.17, -2.34], ["Al", -15.85, 0.87, -0.07], ["Al", -7.81, -1.03, -14.32], ["Al", -11.0, -8.02, -9.66], ["Al", -16.11, -1.06, -11.93], ["Al", -10.08, -11.06, -9.56], ["Al", -11.2, -9.97, -7.2], ["Al", -8.04, -4.99, -11.89], ["Al", -7.0, -10.08, -9.53], ["Al", -3.94, 0.94, 0.01], ["Al", -8.2, -6.96, -9.59], ["Al", -16.91, -7.94, -9.44], ["Al", -4.05, -7.02, -11.93], ["Al", -12.98, -2.04, 2.29], ["Al", -5.0, -3.96, -11.97], ["Al", -14.17, -11.12, -7.16], ["Al", -19.18, -4.13, -9.54], ["Al", -19.12, -2.16, -11.92], ["Al", -20.18, -1.04, -9.53], ["Cu", -17.96, -5.98, -8.35], ["Cu", -6.04, 0.04, -10.78], ["Cu", -15.17, -3.02, -10.73], ["Cu", -15.13, -2.9, -8.35], ["Cu", -12.18, -0.2, -13.09], ["Cu", -12.06, -0.01, -10.72], ["Cu", -15.04, -9.06, -6.0], ["Cu", -15.14, -9.03, -3.58], ["Cu", -12.02, -6.05, -8.36], ["Cu", -12.07, -5.98, -5.95], ["Cu", -8.96, -2.91, -10.79], ["Cu", -9.03, -3.0, -8.41], ["Cu", -9.12, -9.06, -5.98], ["Cu", -15.19, 2.85, -8.37], ["Cu", -6.15, -6.0, -8.37], ["Cu", -6.13, -5.93, -5.99], ["Cu", -18.13, -0.11, -8.3], ["Cu", -18.1, -0.1, -5.91], ["Cu", -15.06, -2.9, -5.92], ["Cu", -15.12, -3.09, -3.62], ["Cu", -12.05, -0.07, -8.33], ["Cu", -12.09, -0.16, -5.97], ["Cu", -9.11, 2.97, -10.72], ["Cu", -9.06, 2.94, -8.33], ["Cu", -12.08, -6.06, -3.62], ["Cu", -12.03, -6.1, -1.22], ["Cu", -9.11, -3.03, -6.05], ["Cu", -9.19, -3.15, -3.58], ["Cu", -6.0, -0.03, -8.4], ["Cu", -5.86, 0.01, -6.0], ["Cu", -6.07, -5.93, -3.63], ["Cu", -12.08, 5.98, -5.94], ["Cu", -3.11, -2.96, -5.95], ["Cu", -3.0, -3.01, -3.59], ["Cu", -6.09, 5.9, -8.29], ["Cu", -6.06, 6.02, -5.91], ["Cu", -15.2, 2.88, -5.97], ["Cu", -15.13, 2.91, -3.56], ["Cu", -15.11, -2.93, -1.24], ["Cu", -3.05, 3.16, -3.55], ["Cu", -11.98, -0.08, -3.54], ["Cu", -11.78, -0.03, -1.22], ["Cu", -8.99, 2.97, -5.95], ["Cu", -9.01, 2.94, -3.56], ["Cu", -12.08, -6.07, 1.17], ["Cu", -12.14, -6.04, 3.58], ["Cu", -9.05, -3.07, -1.2], ["Cu", -9.06, -3.0, 1.19], ["Cu", -5.76, 0.07, -3.61], ["Cu", -5.88, -0.05, -1.17], ["Cu", -9.02, 8.81, -5.95], ["Cu", -9.15, 8.76, -3.56], ["Cu", -15.08, 3.01, -1.17], ["Cu", -17.93, -6.02, -10.75], ["Cu", -12.16, 5.94, -3.57], ["Cu", -12.11, 5.89, -1.19], ["Cu", -11.87, 0.03, 1.17], ["Cu", -14.99, -9.08, -8.38], ["Cu", -9.03, 2.93, -1.18], ["Cu", -12.07, -6.04, -10.74], ["Cu", -5.96, 6.01, -3.54], ["Cu", -9.02, -3.01, -13.14], ["Cu", -12.16, -12.06, -8.37], ["Cu", -12.13, -12.03, -5.97], ["Cu", -8.98, -9.09, -10.71], ["Cu", -9.07, -9.06, -8.33], ["Cu", -2.99, 3.03, -1.18], ["Cu", -6.02, -5.99, -10.73], ["Cu", -9.09, 2.89, -15.47], ["Cu", -9.07, 2.93, -13.1], ["W", -15.64, -6.69, -7.17], ["W", -12.89, -3.81, -9.6], ["W", -9.85, 0.51, -14.32], ["W", -12.54, -3.48, -4.78], ["W", -11.28, 2.16, -7.01], ["W", -8.0, -0.91, -4.65], ["W", -13.01, 3.83, -7.16], ["W", -14.17, 0.75, -2.33], ["W", -13.03, -3.87, 0.01], ["W", -11.24, 3.66, -4.77], ["W", -6.77, 2.22, -4.78], ["W", -6.98, -2.02, -2.57], ["W", -6.77, 2.15, 0.01]]}, "run_times": ["relaxations with the learned potential PET-MAD, and not DFT, 4 runs (210 atoms): 43 to 65 s each on 4 vCPUs (AMD EPYC).", "PBEsol relaxation, in VASP, 4 runs (210 atoms): 405 to 5,230 s each on 32 vCPUs (AMD EPYC, Intel Xeon).", "r²SCAN single point with optical matrix elements, in VASP, 6 runs (210 atoms): 1,344 to 3,192 s each on 32 vCPUs (AMD EPYC, Intel Xeon).", "PBEsol single point with optical matrix elements, in VASP, 6 runs (210 atoms): 1,406 to 3,730 s each on 32 vCPUs (AMD EPYC, Intel Xeon).", "LDA single point with optical matrix elements, in VASP, 6 runs (210 atoms): 1,351 to 2,543 s each on 32 vCPUs (AMD EPYC, Intel Xeon)."]}